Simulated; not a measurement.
{"formula": "Cs2SeI4", "space_group": "I4/mmm", "property": "spin–orbit splittings at the band edges", "method": {"name": "r²SCAN with spin–orbit coupling", "program": "dft", "known_error": "In our tests on 11 semiconductors with no atom heavier than tellurium, r²SCAN's split-off energies were typically 5% under the measured ones (in Carrier and Wei, arXiv:cond-mat/0403409), while its gaps are usually too narrow, and its spin splittings have had only one test against measurement (Sakano et al., arXiv:1205.3005)."}, "notes": ["The bands, and so the gap, were made self-consistent with spin–orbit coupling, with no atom moved.", "The crystal has an inversion, which with time reversal keeps every level twofold, so no band's spins are split.", "Coordinates of k are in the reciprocal axes of the conventional cell.", "The remaining notes are on the crystal's structure and ground state.", "The gap of a halide in r²SCAN+rVV10 is typically 25 to 35% too narrow, by our tests."], "structure": {"cell": {"a": 8.284, "c": 10.143}, "sites": [["Cs", "4d", 0, 0.5, 0.25], ["Se", "2a", 0, 0, 0], ["I", "8h", 0.2417, 0.2417, 0]], "relaxed_in": "r²SCAN+rVV10", "starting_structure": "a calculated one from the Alexandria database"}, "values": {"r²SCAN_gap_without_the_coupling_eV": 1.71, "r²SCAN_gap_with_the_coupling_eV": 1.68, "valence_top_at": "near k = (0.5, 0.5, 0.42)", "conduction_bottom_at": "near k = (0.5, 0, 0)", "valence_spin_splitting_meV": 0, "valence_spin_splitting_coefficient_α_eV_Å": 0, "conduction_spin_splitting_meV": 0, "conduction_spin_splitting_coefficient_α_eV_Å": 0}, "ground_state": {"method": "r²SCAN+rVV10", "program": "dft", "energy_above_hull_meV_per_atom": 54, "magnetic_order": "none"}, "notes_on_the_results": {"notes": ["Without the coupling, neither edge is a threefold level that lies clear of the other bands, so no split-off energy is given."]}, "run_times": {"this_property": ["r²SCAN single point, 2 runs (7 atoms): 5 s (3×3×3 k-mesh) and 7 s (5×5×5 k-mesh) on 4 vCPUs (AMD EPYC).", "r²SCAN single point with band energies, 4 runs (7 atoms, 3×3×3 k-mesh): from 7 s (bands at 17 k-points) to 11 s (bands at 31 k-points) on 4 vCPUs (AMD EPYC), summing to 34 s.", "r²SCAN+SOC single point with band energies (7 atoms, 3×3×3 k-mesh, with a search for the band edges over many further k-points): 25 s on 16 vCPUs (Intel Xeon).", "Together these used 9.7 vCPU-minutes."]}}